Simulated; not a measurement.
{"formula": "C3H6ClNO", "space_group": "P2_1/c", "property": "effective masses", "method": {"name": "r²SCAN+rVV10 without spin–orbit coupling or phonons, as the bare bands' conductivity masses, averaged over each edge's carriers at 300 K", "program": "The DFT code and BoltzTraP2 26.3.1"}, "notes": ["A carrier's mass is the harmonic mean over directions.", "The distance to the next band is the least at one k-point, among the states within 0.1 eV of the edge.", "Coordinates of k are in the reciprocal axes of the conventional cell.", "The remaining notes are on the crystal's structure and ground state.", "In a crystal of molecules, the gap in r²SCAN+rVV10 was typically 35 to 45% narrower than by G₀W₀ in our tests."], "caution": "Some of these results are doubtful; see the notes after them.", "values": {"electron_mass_mₑ": 2.6, "electron_masses_by_direction_mₑ": {"at 10° from the normal to the bc plane": 1.4, "at 10° from c": 3.6, "along b": 5.7}, "electron_density_of_states_mass_mₑ": 3.3, "effective_density_of_conduction_states_at_300_K_per_cm3": 1.5e+20, "conduction_bottom_at": "zone-boundary point k = (0.5, 0, 0)", "distance_to_the_next_conduction_band_eV": 0.07, "hole_mass_mₑ": 8.6, "hole_masses_by_direction_mₑ": {"at 2° from [101]": 5.7, "along b": 7.6, "at 21° from [10−1]": 22}, "hole_density_of_states_mass_mₑ": 16, "effective_density_of_valence_states_at_300_K_per_cm3": 1.6e+21, "valence_top_at": "zone-boundary point k = (0.5, 0.5, −0.5)", "distance_to_the_next_valence_band_eV": 0.0}, "structure": {"cell": {"a": 6.554, "b": 8.093, "c": 9.057, "beta": 102.72}, "sites": [["C", "4e", 0.0297, 0.1316, 0.3016], ["C", "4e", 0.2402, 0.1156, 0.4091], ["C", "4e", 0.3495, 0.2196, 0.9409], ["H", "4e", 0.0491, 0.5134, 0.2232], ["H", "4e", 0.0406, 0.1916, 0.1962], ["H", "4e", 0.2266, 0.0548, 0.5141], ["H", "4e", 0.337, 0.0356, 0.3542], ["H", "4e", 0.4141, 0.2632, 0.1686], ["H", "4e", 0.4875, 0.5763, 0.3874], ["O", "4e", 0.3595, 0.1238, 0.8344], ["N", "4e", 0.4336, 0.1852, 0.0843], ["Cl", "4e", 0.1437, 0.7404, 0.6162]], "relaxed_in": "r²SCAN+rVV10", "starting_structure": "a measured one from the Crystallography Open Database"}, "ground_state": {"method": "r²SCAN+rVV10", "program": "dft", "energy_above_hull_meV_per_atom": 199, "magnetic_order": "none"}, "notes_on_the_results": {"notes": ["Two bands meet at the valence top, to within 5 meV.", "The remaining notes are on the crystal's structure and ground state.", "Its volume ends 7% smaller than in the measured structure from which it began. The calculation leaves out thermal and zero-point expansion.", "Learned potentials relaxed some other structures of this formula and put them higher, and DFT didn't calculate them, so one may still be lower."], "on_the_method": {"known_error": "We have no test on crystals of molecules or on bands as narrow as its holes', whose masses depend strongly on the functional, and whose real carriers often hop as small polarons."}}, "run_times": {"this_property": ["r²SCAN+rVV10 single point with band energies, 7 runs (48 atoms, 24 k-points): from 7 s (bands at 1 k-point) to 26 s (bands at 252 k-points) on 16 vCPUs (AMD EPYC), summing to 2.1 min.", "BoltzTraP2, band interpolation and Boltzmann transport (48 atoms, 8 bands, 594 irreducible k-points): 18 s on 4 vCPUs (AMD EPYC).", "Together these used 35 vCPU-minutes."]}}